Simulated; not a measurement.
{"film": "Mo", "face": "Mo(110)", "precursor": "Mo(CH2CHCH2)Cp(CO)2", "co_reactants": ["CH3CH(CH3)OH"], "abbreviations": {"CpH": "cyclopentadiene, C5H6", "Cp": "cyclopentadienyl, C5H5"}, "about": "A calculated cycle of thermal atomic layer deposition (ALD), in growth on one face of the film itself, so it says nothing of nucleation on another material. Its values are calculated, and use a measurement only where they say so. The precursor and the process may never have been tried, and volatility wasn't calculated. * marks an adsorbed species, (g) a gas and (s) a solid. Formulas show which atoms are joined, and no multiple bonds.", "caveat": "In rev-vdW-DF2's tests of this slab with Cl, CO and an adatom, a finer k-mesh than the energies' moved an energy of adsorption by up to 0.03 eV (1.5%), a wider cell (where the site was the same) by 0.02 eV (0.8%), and more held layers by 0.02 eV (0.9%), where the percentages are of those energies' mean size. ", "series": ["Thermal ALD on Mo(110) with CH3CH(CH3)OH, in which the metal's precursor changes", "Thermal ALD on Mo(110) from Mo(CH2CHCH2)Cp(CO)2, in which the co-reactant changes", "Thermal ALD from Mo(CH2CHCH2)Cp(CO)2 and CH3CH(CH3)OH, in which the film or its face changes"], "conditions": "Mo(CH2CHCH2)Cp(CO)2 at 10 Pa for 2 s, then CH3CH(CH3)OH at 100 Pa for 10 s, each followed by 5 s in vacuum.", "method": {"slab": "The slab was cut from the crystal at rev-vdW-DF2's lattice (a = 3.149 Å), and is 6.7 Å thick, with its lowest 50% of atoms held.", "dft": "Plane-wave PAW DFT in our DFT code. Each adsorbed fragment and each step was calculated alone on a slab about 11 to 14 Å wide. Learned potentials proposed poses and paths, and rev-vdW-DF2 gave the structures and the adsorbates' harmonic vibrations. r²SCAN+rVV10, optB88-vdW and RPBE are single points on those. optB88-vdW is close kin to rev-vdW-DF2, so their agreement shows little. RPBE has no dispersion, and can leave a molecule unbound on those structures, which acts as a false barrier to its landing, so its kinetics means little for bulky precursors.", "network": "The steps were listed by rule: the loss of each ligand, the scissions of small fragments, chosen transfers of H and of ligands, and the ways to volatile products. A step outside that list may be faster. A metal complex or silane that any of our cycles doses is taken only in the pose in which it lands, even where a step makes it on the face. Some have a form that is lower by 0.2 to about 2 eV, so such a step can be far too slow. A larger ligand breaks down only by the one or two routes that a rough search with the learned potential PET-MAD found easiest, and takes H in one order. That choice matters: for one Ru precursor, adding other cycles' carbon fragments cut the growth 7 to 600 times, and the precursor's own deposition thousands of times.", "rates": "Harmonic transition-state theory, on the adsorbates' own modes less a saddle's lowest, with those under 50 cm⁻¹ raised to that, and ideal gases with their full entropy. There's no tunnelling, and equivalent paths count once. Diffusion and a molecule's landing in its adsorbed state are assumed to have no barrier. An atom joins or leaves a solid, with no barrier, as a bare adatom. On a flat face a lone one usually lies well above the solid, so the last ligand may leave more easily at a real step or island. A metal atom can also do so with one of the face's O, as at a kink, and in a further run with one halogen. Either can give etching, which may or may not be real. Where DFT's layers of a compound film's own elements, or of Al or Zn, gather into islands, atoms also pass straight between those and the solids, which can speed etching as well as growth, though a step's values are a lone adatom's. Other atoms first have to leave theirs.", "simulation": "Our own mean-field rate equations, with 15 sites a nm² and nothing fitted to measurements, ran from the clean face for up to 100 cycles. Residues can go on building up for thousands, so even a growth that isn't marked as still changing may later fall, or stop. By-products never return, one with a metal, Si or B but no C or H leaves no faster than its vapour pressure in that functional allows (where it isn't also a reactant, and the calculated solids and 100 Pa of O2 can make it up; RPBE's is often many powers of ten above the others', and can give false etching), and the face keeps its structure. In a cycle, residues stay on top and block the face, and a solid that their chemical potentials favour is only noted. The precursor was also run by itself, on the steps that all its cycles on this face share, and once more with its metal's carbides, nitrides, oxides and phosphides free to grow and one atomic layer of the film within reach. Any carbon of its own can also become graphite, with no barrier, in a third such run, and in no other. In those three its own O, and its N except on a nitride, are crowded as its other fragments are. No other solid has a surface of its own, so the model can miss the growth of an oxide that ends a real window. The cycles ended sooner only where they repeated exactly, or were very slow to integrate. Any others are marked as still changing if their deposit varied by over 5% plus 0.005 atoms a nm² in the last 30, unless they swing. A swing's mean can depend on the time steps. Bare foreign adatoms that are under 1e-20 a site name no solid, unless the face also holds islands of them, or bare carbon chains.", "crowding": "A fragment's binding weakens as in DFT's layers of it, or of one with the same two or more atoms other than H, and steeply beyond the densest, which a small cell can make too sharp for a large ligand. Any other, and NH3, is raised by the layer's spreading pressure times its van der Waals footprint, and if it's volatile by at most its binding. Any attraction in DFT's layers is left out, unless single atoms gather into islands. A gas with a calculated vapour pressure counts as volatile above 1e-4 Pa, a sharp switch that can itself start or stop the growth. Only this cycle's own layers lend their curves, so another cycle on this face may crowd the same fragment differently. A molecule that may lie on top of the layer takes almost no room, so one that evaporates slowly can pile up past a layer. A metal complex's saddle is raised as its reactants are, and any other by the mean of its two sides. There are no hydrogen bonds between unlike species, so NH3 and H2O are hindered too much. In 5678 of our rev-vdW-DF2 calculations of a fragment or a saddle in a layer of another, made after this rule was chosen, the mean rise was 0.52 eV, and 0.80 eV by this rule, whose mean error was 0.50 eV (77% of the rises' mean size). 40% of those layers were of O, CO, Cl or F, and 75% on pure metals. A full layer can jam, since a step's products need their whole size in it, which can give a false lack of growth. Growth can be very sensitive to those sizes: making one residue 7% smaller cut one cycle's a hundredfold, and giving fragments that differ only in H their own sizes, in place of one, moved some onsets by over 200 K, in several functionals alike. The model also assumes that H crowds only H, that bare metal atoms crowd only each other, that a co-reactant's own O, N, halogen, Si, B, Al or Zn species crowd only each other (but for O beside a halide or oxide precursor), and that all the rest crowd each other. In DFT's layers those groups do crowd each other. The assumption stands in for a real layer's defects and for reactions on top of it, so the groups' amounts can add up to more than a real face holds. One further run has a single group. Where a layer was calculated in two cells, and its lone fragment binds more strongly in the wider one than in the narrower, that gain is left out, as is any smaller repulsion."}, "checks_against_measurements": ["This model missed our pass mark against published processes (70% of each outcome right, and temperatures within 50 K, better than guessing their median and 75% in order). So did an earlier version, whose cases guided its changes. It ran at its own doses, on flat faces, and is fitted to no case, but wasn't built blind to any. Growth counted, self-limited or not, at any temperature that the paper tried, unless one foreign solid stayed favoured. The figures are rev-vdW-DF2's. Its new cases are too few for a pass. Of 6 processes that grew the metal, it grew it in 3, but all of those are just old cases with one more dose. In 6 that grew an oxide or a nitride, it grew no metal, but nothing else either. For 7 precursors, its temperatures of decomposition were a mean 219 K from the published ones (42% of the absolute temperature; +162 K with its sign), or 120 K (23%; +40 K) if their carbon can become graphite, against 85 K for guessing their median. Many of the published ones are only upper bounds, and one is disputed. On the old cases, which are no test of the changes, it grew the metal in 19 of the 24 that did (RPBE in 4, and rev-vdW-DF2 in 2 if every adsorbate crowds every other), and wrongly in 3 of the 11 that didn't. It was off by 78 K (16%; +58 K) in 18 lowest reported temperatures of growth, against 47 K for guessing, and by 267 K (50%; +255 K) in 8 of decomposition, or 126 K (24%; +37 K) with graphite, against 86 K. Temperatures outside 50 to 650 °C count as those ends, and without graphite 9 of the 15 precursors didn't decompose below 650 °C. Most of the processes that grew the metal burn the ligands of Ru, Rh or Ir, and none confirms the model's growth from a chloride, or of a silicide or an aluminide.", "Against the tabulated enthalpies of 26 whole reactions of 12 precursors (halides, carbonyls and RuO₄), for each molecule of precursor, the mean absolute error was 1.57 eV (47% of the mean size) in rev-vdW-DF2, 1.59 (47%) in r²SCAN+rVV10, 1.94 (57%) in optB88-vdW and 1.76 (52%) in RPBE. Every one was too far uphill in every method, so the methods' spread doesn't show this error. VASP repeated three of them in all but RPBE, and was a further 0.05 to 0.36 eV uphill (2% to 13% of the error). In rev-vdW-DF2, 93 differences between them of over 0.3 eV (5.1 on average) were 15% off, and 95% had the right sign. So rev-vdW-DF2 missed our pass mark (0.5 eV and 15%). For 3 that burn two precursors' ligands, the mean absolute error was 5.53 eV (8.9% of the mean size) in rev-vdW-DF2, 4.46 (7.1%) in r²SCAN+rVV10, 5.67 (9.1%) in optB88-vdW and 4.88 (7.8%) in RPBE. So rev-vdW-DF2 missed our pass mark (the same).", "Against 15 barriers of small molecules on Ru, Rh, Ir and NiAl, derived from measurements (three are those of functionals that match molecular beams, one of them RPBE), the mean absolute error was 0.41 eV (46% of the mean size) in rev-vdW-DF2, 0.50 (55%) in r²SCAN+rVV10, 0.35 (39%) in optB88-vdW and 0.16 (18%) in RPBE. On average rev-vdW-DF2 put the 7 from the gas 0.56 eV (77%) too low, the 5 splittings on the surface 0.29 eV (31%) too low and the 3 recombinations 0.28 eV (22%) too high. In rev-vdW-DF2, 29 differences between them of over 0.2 eV (0.87 on average) were 58% off, and 86% had the right sign. So rev-vdW-DF2 missed our pass mark (0.2 eV and 25%, with differences under 50% off and 85% right in sign). RPBE met it. Trends between faces are barely tested. No measured case had a halogen, a precursor or a large ligand, or was on Mo or a silicide.", "Against 9 binding energies of H, O and small molecules on Ru, Rh and Ir, derived from measurements, the mean absolute error was 0.33 eV (29% of the mean size) in rev-vdW-DF2, 0.49 (43%) in r²SCAN+rVV10, 0.33 (29%) in optB88-vdW and 0.29 (25%) in RPBE. In rev-vdW-DF2, all of them were too strong. RPBE's error is mostly that of NH₃ and two alkanes, which it binds too weakly or not at all. In rev-vdW-DF2, 7 differences between them of over 0.2 eV (0.61 on average) were 25% off, and 100% had the right sign. So rev-vdW-DF2 missed our pass mark (0.2 eV and 25%, with differences under 50% off and 85% right in sign). Trends between faces are barely tested. No measured case had a halogen, a precursor or a large ligand, or was on Mo or a compound."], "this_network": {"fragments": 89, "steps": {"with a saddle": 128, "with no saddle on their lowest proposed path": 2, "with an estimated top": 5}, "layers": 13}, "how_steps_are_given": "Each functional's list is the reaction energy and the barrier (electronic, in eV), and log10 of the rate constant per second at 200, 300 and 400 °C. All are for the bare face, and count from reactants that lie apart, so crowding changes them. A rate is the constant times each reactant's coverage, and a landing's is for one site at its dose's pressure. The bonds and the prefactor are rev-vdW-DF2's, and the prefactor goes with the electronic barrier at 300 °C. The lists of fastest steps rank only scissions, chosen transfers and desorption, and not additions or most other reverse steps, which may be faster.", "cycle": {"simulation": "rev-vdW-DF2's at 400 °C", "outcome": "no growth of Mo, with solid C favoured", "route": "A closed route for one unit of film, which doesn't run at any useful rate. It's pieced together from the commonest steps in any of that simulation's cycles, with a preference for taking up a co-reactant and for ordinary by-products.", "net": {"reaction": "Mo(CH2CHCH2)Cp(CO)2(g) + 3 CH3CH(CH3)OH(g) → Mo(s) + 3 CH3C(CH3)O(g) + 8/3 CH3CHCH2(g) + 2 CO(g)", "electronic energy, and free energy at 200, 300 and 400 °C with each gas at 1 bar, in eV": {"rev-vdW-DF2": [2.76, -0.84, -1.52, -2.18], "r²SCAN+rVV10": [3.05, -0.55, -1.22, -1.89], "optB88-vdW": [2.59, -1.02, -1.69, -2.36], "RPBE": [1.59, -2.02, -2.69, -3.36]}, "agreement": "The functionals agree on the sign at 300 °C, where they differ by up to 1.47 eV, or 83% of its mean size.", "by_other_methods": {"about": "Enthalpy at 298 K, partly from measurement. The gases and the solid's free atoms are in each method, in Gaussians, with rev-vdW-DF2's vibrations. The atoms condense by their elements' measured enthalpies of sublimation (CRC Handbook, 2000), and a compound forms from its elements in rev-vdW-DF2. It has no spin–orbit coupling, whose lowering of a heavy atom would put deposition further downhill. No rate or simulation uses it. Against the tabulated enthalpies of 12 reductions of gaseous halides and oxides by H₂, the mean absolute error was 0.46 eV (20% of the mean size) in ωB97M-V, 0.55 (23%) in ωB97M(2) and 0.35 (15%) in CCSD(T). So ωB97M-V missed our pass mark (0.5 eV and 15%). On the 26 reactions by which the slabs' methods were checked, the mean absolute error was 0.72 eV (21% of the mean size) in ωB97M-V, 0.85 (25%) in ωB97M(2) and 0.32 (9.4%) in CCSD(T). On the 3 that burn ligands, the mean absolute error was 1.68 eV (2.7% of the mean size) in ωB97M-V, 1.68 (2.7%) in ωB97M(2) and 0.32 (2.1%) in CCSD(T) (on the 1 that gave a value). No scored case had Rh or Ir.", "enthalpy_at_25_°C_eV": {"CCSD(T)": 1.46, "ωB97M-V": 0.98, "ωB97M(2)": 1.81}}}, "doses": [{"dose": "Mo(CH2CHCH2)Cp(CO)2", "sum": "Mo(CH2CHCH2)Cp(CO)2(g) + 6 H* → Mo(s) + 8/3 CH3CHCH2(g) + 2 CO(g)", "steps": [{"step": "Mo(CH2CHCH2)Cp(CO)2(g) → Mo(CH2CHCH2)Cp(CO)2*", "rev-vdW-DF2": [-5.17, 0.0, 3.7, 3.7, 3.6], "r²SCAN+rVV10": [-5.74, 0.0, 3.7, 3.7, 3.6], "optB88-vdW": [-4.85, 0.0, 3.7, 3.7, 3.6], "RPBE": [-2.33, 0.0, 3.7, 3.7, 3.6]}, {"step": "Mo(CH2CHCH2)Cp(CO)2* → MoCp(CO)2* + CH2CHCH2*", "times": "8/3", "note": "Its top isn't a converged saddle, but is held where a learned potential's was.", "rev-vdW-DF2": [-1.34, 0.14, 11.3, 11.6, 11.8], "r²SCAN+rVV10": [-1.46, 0.15, 11.2, 11.5, 11.7], "optB88-vdW": [-1.33, 0.1, 11.7, 11.9, 12.1], "RPBE": [-1.49, 0.12, 11.5, 11.7, 11.9], "log10_prefactor": 12.8}, {"step": "MoCp(CO)2* → MoCp(CO)* + CO*", "rev-vdW-DF2": [0.77, 0.92, 3.3, 5.1, 6.3], "r²SCAN+rVV10": [0.76, 0.96, 2.9, 4.7, 5.9], "optB88-vdW": [0.88, 0.9, 3.5, 5.2, 6.4], "RPBE": [1.12, 1.12, 2.6, 4.5, 5.9], "bonds_at_the_saddle": "Mo–C 2.69 Å", "log10_prefactor": 13.1}, {"step": "MoCp(CO)* → Mo(Cp)* + CO*", "rev-vdW-DF2": [0.57, 1.07, 1.7, 3.9, 5.5], "r²SCAN+rVV10": [0.62, 1.15, 0.8, 3.2, 4.9], "optB88-vdW": [0.5, 0.87, 3.8, 5.7, 7.0], "RPBE": [0.38, 0.38, 9.1, 10.1, 10.7], "bonds_at_the_saddle": "Mo–C 3.48 Å", "log10_prefactor": 13.3}, {"step": "Mo(Cp)* → Mo* + (Cp)*", "rev-vdW-DF2": [-0.03, 0.15, 11.0, 11.3, 11.5], "r²SCAN+rVV10": [-0.05, 0.18, 10.7, 11.1, 11.3], "optB88-vdW": [-0.07, 0.11, 11.4, 11.7, 11.9], "RPBE": [-0.12, 0.11, 11.4, 11.6, 11.8], "bonds_at_the_saddle": "Mo–C 3.27 Å", "log10_prefactor": 12.6}, {"step": "(Cp)* → CHCHCHCHCH*", "rev-vdW-DF2": [-0.53, 0.63, 6.7, 7.8, 8.6], "r²SCAN+rVV10": [-0.61, 0.65, 6.6, 7.7, 8.5], "optB88-vdW": [-0.52, 0.66, 6.4, 7.6, 8.4], "RPBE": [-0.46, 0.69, 6.2, 7.4, 8.2], "bonds_at_the_saddle": "C–C 2.00 Å", "log10_prefactor": 13.4}, {"step": "CHCHCHCHCH* → CHCHCCHCH* + H*", "rev-vdW-DF2": [-0.44, 0.43, 10.5, 11.0, 11.4], "r²SCAN+rVV10": [-0.53, 0.4, 10.7, 11.2, 11.6], "optB88-vdW": [-0.42, 0.48, 9.9, 10.5, 11.0], "RPBE": [-0.38, 0.49, 9.8, 10.5, 10.9], "bonds_at_the_saddle": "C–H 1.54 Å", "log10_prefactor": 14.8}, {"step": "CHCHCCHCH* → CHCHCCH* + CH*", "rev-vdW-DF2": [-0.7, 0.56, 7.8, 8.7, 9.4], "r²SCAN+rVV10": [-0.83, 0.51, 8.3, 9.2, 9.8], "optB88-vdW": [-0.64, 0.67, 6.5, 7.7, 8.6], "RPBE": [-0.72, 0.61, 7.2, 8.2, 9.0], "bonds_at_the_saddle": "C–C 1.90 Å", "log10_prefactor": 13.6}, {"step": "CHCHCCH* → C2H2* + CHC*", "rev-vdW-DF2": [-0.95, 0.41, 8.9, 9.6, 10.1], "r²SCAN+rVV10": [-1.09, 0.4, 9.0, 9.7, 10.2], "optB88-vdW": [-0.95, 0.46, 8.4, 9.2, 9.8], "RPBE": [-0.97, 0.46, 8.4, 9.2, 9.8], "bonds_at_the_saddle": "C–C 1.85 Å", "log10_prefactor": 13.2}, {"step": "CHC* → C2* + H*", "times": "1/3", "rev-vdW-DF2": [-0.15, 1.0, 3.8, 5.5, 6.6], "r²SCAN+rVV10": [-0.21, 1.02, 3.6, 5.3, 6.5], "optB88-vdW": [-0.14, 1.05, 3.3, 5.1, 6.3], "RPBE": [-0.1, 1.05, 3.3, 5.0, 6.3], "bonds_at_the_saddle": "C–H 1.39 Å", "log10_prefactor": 14.3}, {"step": "CH2CHCH2* + H* → CH3CHCH2*", "times": "8/3", "rev-vdW-DF2": [0.69, 1.01, 2.5, 4.4, 5.8], "r²SCAN+rVV10": [0.79, 1.11, 1.4, 3.6, 5.1], "optB88-vdW": [0.61, 0.99, 2.8, 4.7, 6.0], "RPBE": [0.48, 0.92, 3.5, 5.3, 6.5], "bonds_at_the_saddle": "C–H 1.54 Å", "log10_prefactor": 13.3}, {"step": "CH3CHCH2* → CH3CHCH2(g)", "times": "8/3", "rev-vdW-DF2": [1.74, 1.74, -0.9, 2.4, 4.6], "r²SCAN+rVV10": [1.98, 1.98, -3.4, 0.3, 2.8], "optB88-vdW": [1.62, 1.62, 0.3, 3.4, 5.5], "RPBE": [0.72, 0.72, 10.0, 11.3, 12.2], "log10_prefactor": 17.6}, {"step": "CHC* + H* → C2H2*", "times": "2/3", "rev-vdW-DF2": [0.03, 1.1, 2.0, 4.1, 5.5], "r²SCAN+rVV10": [0.08, 1.2, 1.0, 3.2, 4.8], "optB88-vdW": [0.01, 1.11, 1.9, 4.0, 5.4], "RPBE": [-0.01, 1.1, 2.0, 4.1, 5.5], "bonds_at_the_saddle": "C–H 1.69 Å", "log10_prefactor": 13.8}, {"step": "C2* → 2 C*", "times": "1/3", "rev-vdW-DF2": [0.13, 1.78, -5.2, -2.0, 0.3], "r²SCAN+rVV10": [0.1, 1.82, -5.6, -2.3, 0.1], "optB88-vdW": [0.21, 1.78, -5.1, -1.9, 0.4], "RPBE": [0.35, 1.74, -4.7, -1.5, 0.7], "bonds_at_the_saddle": "C–C 2.06 Å", "log10_prefactor": 13.7}, {"step": "CO* → CO(g)", "times": "2", "rev-vdW-DF2": [1.97, 1.97, -4.7, -1.1, 1.4], "r²SCAN+rVV10": [2.17, 2.17, -6.7, -2.8, -0.1], "optB88-vdW": [1.91, 1.91, -4.0, -0.5, 1.8], "RPBE": [1.45, 1.45, 0.9, 3.5, 5.3], "log10_prefactor": 16.2}, {"step": "C* + H* → CH*", "times": "2/3", "rev-vdW-DF2": [0.01, 1.12, 1.5, 3.6, 5.0], "r²SCAN+rVV10": [0.03, 1.21, 0.5, 2.7, 4.3], "optB88-vdW": [-0.04, 1.13, 1.4, 3.5, 4.9], "RPBE": [-0.16, 1.08, 1.9, 3.9, 5.3], "bonds_at_the_saddle": "C–H 1.53 Å", "log10_prefactor": 13.4}, {"step": "C2H2* + CH* → CHCHCH*", "times": "5/3", "rev-vdW-DF2": [1.16, 1.34, -1.6, 0.9, 2.7], "r²SCAN+rVV10": [1.32, 1.47, -3.0, -0.2, 1.7], "optB88-vdW": [1.18, 1.36, -1.9, 0.7, 2.5], "RPBE": [1.22, 1.38, -2.0, 0.6, 2.4], "bonds_at_the_saddle": "C–C 1.84 Å", "log10_prefactor": 12.7}, {"step": "CHCHCH* + H* → CH2CHCH*", "times": "5/3", "rev-vdW-DF2": [0.43, 0.82, 4.0, 5.6, 6.7], "r²SCAN+rVV10": [0.51, 0.91, 3.0, 4.8, 6.0], "optB88-vdW": [0.37, 0.78, 4.4, 5.9, 7.0], "RPBE": [0.35, 0.76, 4.7, 6.1, 7.2], "bonds_at_the_saddle": "C–H 1.53 Å", "log10_prefactor": 12.8}, {"step": "MoCp(CO)2* + CH2CHCH* → Mo(CH2CHCH)Cp(CO)2*", "times": "5/3", "rev-vdW-DF2": [0.57, 1.02, 2.1, 4.0, 5.4], "r²SCAN+rVV10": [0.7, 1.12, 1.1, 3.2, 4.6], "optB88-vdW": [0.56, 1.01, 2.2, 4.1, 5.5], "RPBE": [0.66, 1.11, 1.2, 3.3, 4.7], "bonds_at_the_saddle": "Mo–C 3.54 Å", "log10_prefactor": 13.0}, {"step": "Mo(CH2CHCH)Cp(CO)2* + H* → Mo(CH2CHCH2)Cp(CO)2*", "times": "5/3", "rev-vdW-DF2": [1.14, 1.6, -3.3, -0.4, 1.7], "r²SCAN+rVV10": [1.17, 1.63, -3.7, -0.7, 1.5], "optB88-vdW": [1.14, 1.65, -3.8, -0.8, 1.4], "RPBE": [1.17, 1.71, -4.5, -1.3, 0.9], "bonds_at_the_saddle": "C–H 1.59 Å", "log10_prefactor": 13.7}, {"step": "Mo* → Mo(s)", "reaction_energy_eV": {"rev-vdW-DF2": -1.12, "r²SCAN+rVV10": -1.18, "optB88-vdW": -1.03, "RPBE": -0.99}}]}, {"dose": "CH3CH(CH3)OH", "sum": "3 CH3CH(CH3)OH(g) → 3 CH3C(CH3)O(g) + 6 H*", "steps": [{"step": "CH3CH(CH3)OH(g) → CH3CH(CH3)OH*", "times": "3", "rev-vdW-DF2": [-1.03, 0.0, 5.0, 5.0, 4.9], "r²SCAN+rVV10": [-1.19, 0.0, 5.0, 5.0, 4.9], "optB88-vdW": [-1.08, 0.0, 5.0, 5.0, 4.9], "RPBE": [-0.13, 0.0, 2.0, 1.9, 1.9]}, {"step": "CH3CH(CH3)OH* → CH3CH(CH3)O* + H*", "times": "3", "rev-vdW-DF2": [-1.58, 0.28, 11.7, 12.0, 12.1], "r²SCAN+rVV10": [-1.7, 0.29, 11.6, 11.9, 12.1], "optB88-vdW": [-1.6, 0.3, 11.5, 11.8, 12.0], "RPBE": [-1.34, 0.37, 10.8, 11.2, 11.5], "bonds_at_the_saddle": "O–H 1.18 Å", "log10_prefactor": 14.4}, {"step": "CH3CH(CH3)O* → CH3C(CH3)O* + H*", "times": "3", "rev-vdW-DF2": [0.02, 0.81, 5.9, 7.1, 8.0], "r²SCAN+rVV10": [-0.02, 0.83, 5.6, 6.9, 7.8], "optB88-vdW": [0.09, 0.9, 4.9, 6.2, 7.3], "RPBE": [0.21, 0.97, 4.2, 5.7, 6.8], "bonds_at_the_saddle": "C–H 1.57 Å", "log10_prefactor": 14.2}, {"step": "CH3C(CH3)O* → CH3C(CH3)O(g)", "times": "3", "rev-vdW-DF2": [1.91, 1.91, -1.8, 1.7, 4.1], "r²SCAN+rVV10": [2.15, 2.15, -4.3, -0.3, 2.4], "optB88-vdW": [1.95, 1.95, -2.1, 1.4, 3.9], "RPBE": [0.7, 0.7, 11.2, 12.4, 13.1], "log10_prefactor": 18.6}]}]}, "competing_reactions": {"fastest_steps_of_each_reactant_and_ligand": {"Mo(CH2CHCH2)Cp(CO)2*": [{"step": "Mo(CH2CHCH2)Cp(CO)2* → MoCp(CO)2* + CH2CHCH2*", "values": "as above"}, {"step": "Mo(CH2CHCH2)Cp(CO)2* → Mo(CH2CHCH)Cp(CO)2* + H*", "rev-vdW-DF2": [-1.14, 0.46, 9.8, 10.5, 11.0], "r²SCAN+rVV10": [-1.17, 0.46, 9.8, 10.5, 10.9], "optB88-vdW": [-1.14, 0.51, 9.3, 10.1, 10.6], "RPBE": [-1.17, 0.54, 9.0, 9.8, 10.4], "bonds_at_the_saddle": "C–H 1.59 Å", "log10_prefactor": 14.5}, {"step": "Mo(CH2CHCH2)Cp(CO)2* → Mo(CH2CHCH2)Cp(CO)* + CO*", "rev-vdW-DF2": [-0.02, 0.38, 8.9, 9.7, 10.2], "r²SCAN+rVV10": [-0.06, 0.42, 8.5, 9.3, 9.9], "optB88-vdW": [-0.1, 0.35, 9.3, 9.9, 10.4], "RPBE": [-0.27, 0.4, 8.7, 9.5, 10.0], "bonds_at_the_saddle": "Mo–C 2.74 Å", "log10_prefactor": 13.0}, {"step": "Mo(CH2CHCH2)Cp(CO)2* → Mo(CH2CHCH2)Cp(CO)2(g)", "rev-vdW-DF2": [5.17, 5.17, -35.8, -26.0, -19.1], "r²SCAN+rVV10": [5.74, 5.74, -41.9, -31.0, -23.4], "optB88-vdW": [4.85, 4.85, -32.4, -23.2, -16.7], "RPBE": [2.33, 2.33, -5.5, -1.0, 2.2], "log10_prefactor": 19.5}], "CH3CH(CH3)OH*": [{"step": "CH3CH(CH3)OH* → CH3CH(CH3)O* + H*", "values": "as above"}, {"step": "CH3CH(CH3)OH* → CH3CH(CH3)OH(g)", "rev-vdW-DF2": [1.03, 1.03, 6.5, 8.3, 9.5], "r²SCAN+rVV10": [1.19, 1.19, 4.8, 6.8, 8.2], "optB88-vdW": [1.08, 1.08, 5.9, 7.8, 9.1], "RPBE": [0.13, 0.13, 13.0, 13.1, 13.1], "log10_prefactor": 17.3}, {"step": "CH3CH(CH3)OH* → CH3CH(CH2)OH* + H*", "rev-vdW-DF2": [-0.52, 0.69, 6.6, 7.6, 8.3], "r²SCAN+rVV10": [-0.64, 0.69, 6.6, 7.6, 8.3], "optB88-vdW": [-0.44, 0.77, 5.8, 6.9, 7.7], "RPBE": [-0.16, 0.97, 3.6, 5.1, 6.2], "bonds_at_the_saddle": "C–H 1.54 Å", "log10_prefactor": 13.7}], "CH2CHCH2*": [{"step": "CH2CHCH2* → CH2CHCH* + H*", "rev-vdW-DF2": [-0.37, 0.53, 9.2, 10.0, 10.6], "r²SCAN+rVV10": [-0.41, 0.58, 8.7, 9.6, 10.3], "optB88-vdW": [-0.37, 0.54, 9.1, 9.9, 10.5], "RPBE": [-0.35, 0.57, 8.9, 9.7, 10.4], "bonds_at_the_saddle": "C–H 1.76 Å", "log10_prefactor": 14.7}], "(Cp)*": [{"step": "(Cp)* → CHCHCHCHCH*", "values": "as above"}, {"step": "(Cp)* → cyclo[CCHCHCHCH]* + H*", "rev-vdW-DF2": [-0.31, 0.75, 6.2, 7.3, 8.2], "r²SCAN+rVV10": [-0.41, 0.75, 6.2, 7.4, 8.2], "optB88-vdW": [-0.29, 0.8, 5.7, 6.9, 7.8], "RPBE": [-0.27, 0.78, 5.9, 7.1, 8.0], "bonds_at_the_saddle": "C–H 1.51 Å", "log10_prefactor": 14.0}], "CO*": [{"step": "CO* → C* + O*", "rev-vdW-DF2": [-1.73, 0.83, 3.9, 5.4, 6.4], "r²SCAN+rVV10": [-1.88, 0.9, 3.1, 4.7, 5.8], "optB88-vdW": [-1.71, 0.82, 4.0, 5.4, 6.4], "RPBE": [-1.4, 1.03, 1.8, 3.6, 4.9], "bonds_at_the_saddle": "C–O 1.88 Å", "log10_prefactor": 12.7}, {"step": "CO* → CO(g)", "values": "as above"}]}, "the_precursor_alone": {"about": "One dose and purge of the precursor on the clean face at 400 °C, in rev-vdW-DF2's simulation.", "gases_given_off_less_taken_up_per_nm2": {"H2(g)": 4.1, "Mo(CH2CHCH2)Cp(CO)2(g)": -1.6}, "left_on_each_nm2": {"C2*": 2.4, "MoCp(CO)2*": 1.5, "C*": 0.51, "O*": 0.16}, "one_of_its_routes": "Mo(CH2CHCH2)Cp(CO)2(g) → MoCp(CO)2* + 5/2 H2(g) + 3/2 C2*", "steps": [{"step": "Mo(CH2CHCH2)Cp(CO)2(g) → Mo(CH2CHCH2)Cp(CO)2*", "values": "as above"}, {"step": "Mo(CH2CHCH2)Cp(CO)2* → MoCp(CO)2* + CH2CHCH2*", "values": "as above"}, {"step": "CH2CHCH2* → CH2CHCH* + H*", "values": "as above"}, {"step": "CH2CHCH* → CHCHCH* + H*", "rev-vdW-DF2": [-0.43, 0.39, 10.3, 10.8, 11.2], "r²SCAN+rVV10": [-0.51, 0.4, 10.2, 10.7, 11.1], "optB88-vdW": [-0.37, 0.41, 10.0, 10.6, 11.0], "RPBE": [-0.35, 0.4, 10.1, 10.7, 11.1], "bonds_at_the_saddle": "C–H 1.53 Å", "log10_prefactor": 14.2}, {"step": "CHCHCH* → C2H2* + CH*", "rev-vdW-DF2": [-1.16, 0.17, 11.2, 11.5, 11.7], "r²SCAN+rVV10": [-1.32, 0.15, 11.5, 11.8, 11.9], "optB88-vdW": [-1.18, 0.18, 11.1, 11.5, 11.7], "RPBE": [-1.22, 0.16, 11.4, 11.6, 11.9], "bonds_at_the_saddle": "C–C 1.84 Å", "log10_prefactor": 13.1}, {"step": "C2H2* → CHC* + H*", "rev-vdW-DF2": [-0.03, 1.07, 3.5, 5.3, 6.5], "r²SCAN+rVV10": [-0.08, 1.12, 3.0, 4.8, 6.1], "optB88-vdW": [-0.01, 1.1, 3.2, 5.0, 6.3], "RPBE": [0.01, 1.12, 3.0, 4.9, 6.2], "bonds_at_the_saddle": "C–H 1.69 Å", "log10_prefactor": 14.7}, {"step": "CHC* → C2* + H*", "values": "as above"}, {"step": "CH* → C* + H*", "rev-vdW-DF2": [-0.01, 1.11, 2.3, 4.2, 5.5], "r²SCAN+rVV10": [-0.03, 1.18, 1.5, 3.5, 4.9], "optB88-vdW": [0.04, 1.17, 1.6, 3.6, 5.0], "RPBE": [0.16, 1.24, 0.9, 3.0, 4.5], "bonds_at_the_saddle": "C–H 1.53 Å", "log10_prefactor": 13.9}, {"step": "2 C* → C2*", "times": "1/2", "rev-vdW-DF2": [-0.13, 1.65, -4.3, -1.3, 0.9], "r²SCAN+rVV10": [-0.1, 1.72, -5.0, -1.9, 0.4], "optB88-vdW": [-0.21, 1.57, -3.5, -0.6, 1.4], "RPBE": [-0.35, 1.39, -1.5, 1.1, 2.8], "bonds_at_the_saddle": "C–C 2.06 Å", "log10_prefactor": 13.2}, {"step": "2 H* → H2*, with no saddle by assumption", "times": "5/2", "note": "Many starts of H2* fell apart as they relaxed on the learned potential PET-MAD, so the simulation lets it split and rejoin with no saddle, beside any path that has one. DFT didn't test that.", "reaction_energy_eV": {"rev-vdW-DF2": 1.01, "r²SCAN+rVV10": 1.13, "optB88-vdW": 0.99, "RPBE": 0.95}}, {"step": "H2* → H2(g)", "times": "5/2", "rev-vdW-DF2": [0.4, 0.4, 10.5, 11.1, 11.6], "r²SCAN+rVV10": [0.49, 0.49, 9.5, 10.3, 10.9], "optB88-vdW": [0.35, 0.35, 11.0, 11.6, 11.9], "RPBE": [0.21, 0.21, 12.6, 12.8, 13.0], "log10_prefactor": 14.7}]}, "by_thermodynamics": {"about": "Each reactant's most favourable overall reaction by itself or with the film, whatever its rate, among the calculated solids and this network's gases, by rev-vdW-DF2's free energy at 300 °C.", "Mo(CH2CHCH2)Cp(CO)2": {"reaction": "20 Mo(s) + Mo(CH2CHCH2)Cp(CO)2(g) → 10 Mo2C(s) + MoO2(s) + 5 H2(g)", "electronic energy, and free energy at 200, 300 and 400 °C with each gas at 1 bar, in eV": {"rev-vdW-DF2": [-9.21, -12.23, -12.58, -12.96], "r²SCAN+rVV10": [-8.45, -11.48, -11.83, -12.21], "optB88-vdW": [-8.87, -11.89, -12.24, -12.62], "RPBE": [-5.31, -8.34, -8.69, -9.06]}, "agreement": "The functionals agree on the sign at 300 °C, where they differ by up to 3.89 eV, or 34% of its mean size."}, "CH3CH(CH3)OH": {"reaction": "13/2 Mo(s) + CH3CH(CH3)OH(g) → 3 Mo2C(s) + 1/2 MoO2(s) + 4 H2(g)", "electronic energy, and free energy at 200, 300 and 400 °C with each gas at 1 bar, in eV": {"rev-vdW-DF2": [-1.43, -3.79, -4.09, -4.41], "r²SCAN+rVV10": [-0.98, -3.34, -3.64, -3.96], "optB88-vdW": [-1.47, -3.83, -4.13, -4.45], "RPBE": [-0.16, -2.52, -2.82, -3.14]}, "agreement": "The functionals agree on the sign at 300 °C, where they differ by up to 1.31 eV, or 36% of its mean size."}}, "decomposition_in_the_gas": {"method": "Single points in Gaussian bases in our DFT code, on PBE0-D3(BJ) structures, for the single steps that a search with the learned potential OrbMol-v2 found likeliest. Saddles have transition-state theory's rates, and bonds that break without one a ceiling, from rejoining at every collision. The rates are for 10 Pa of the vapour in 100 Pa of N2, and are forward ones alone, so less is lost where the products rejoin. Surfaces, chains and routes of several steps aren't counted, and can be far faster. Against 5 measured rates of silanes' and aluminium alkyls' eliminations at high pressure, the rates were off by a mean factor of 18.1 in ωB97M-V, 19.8 in PBE0-D3(BJ) and 86.0 in r²SCAN-D4. As free-energy barriers, in ωB97M-V, 8 differences between them of over 0.2 eV (0.68 on average) were 29% off, and 100% had the right sign. So ωB97M-V missed our pass mark (tenfold, with differences under 50% off and 85% right in sign). No transition metal's rate was checked, nor the slowing at low pressure. These rates aren't in the simulation.", "Mo(CH2CHCH2)Cp(CO)2": {"fastest_at_400_°C": "Mo(CH2CHCH2)Cp(CO)2 → Mo(CH2CHCH2)Cp(CO) + CO", "log10 of a ceiling on the calculated channels' forward rate per second at 200, 300 and 400 °C": {"ωB97M-V": [-2.1, 1.5, 4.0], "PBE0-D3(BJ)": [-6.0, -1.7, 1.3], "r²SCAN-D4": [-6.8, -2.4, 0.7], "ωB97M(2)": [-4.1, -0.2, 2.6], "CCSD(T)": [-3.4, 0.4, 3.1]}}, "CH3CH(CH3)OH": {"fastest_at_400_°C": "CH3CH(CH3)OH → CH3CHCH2 + H2O", "log10 of the calculated channels' forward rate per second at 200, 300 and 400 °C": {"ωB97M-V": [-16.1, -10.9, -7.3], "PBE0-D3(BJ)": [-15.7, -10.5, -6.9], "r²SCAN-D4": [-14.0, -9.2, -5.6], "ωB97M(2)": [-16.6, -11.3, -7.6], "CCSD(T)": [-16.9, -11.6, -7.8]}}}}, "simulated_growth": {"about": "Simulated every 25 °C. Growth is the metal's atoms a nm² in the last cycle, and counts from 0.15. It's unlimited, as in chemical vapour deposition, if it's over 30 or if a dose of the precursor by itself still deposits over a quarter as much after 200 to 1,900 s of it, on the shared steps, which lack any traps or routes that this cycle's add. That deposit may then still be changing, by tenfold or more. What one reactant deposits otherwise is named at about that share, and etching is a net loss of the metal. Such rates assume an endless supply of gas. Self-limited growth needn't be saturated, since the cycle may clear the residues that stop a reactant by itself. A window is where growth is self-limited, the metal's share of the deposit is within 9 at.% of the film's, the precursor doesn't go on depositing with its residues, and no foreign solid is named. One is named only if it's favoured at the end of every dose (in unlimited growth, of the precursor's), among the elements and the incomplete set of compounds, nearly all binary, that were calculated. The face also has to hold over one atom a nm² of each of its foreign elements, even if only in whole ligands, so a solid may be favoured within a window too. Of several, the one that gains most for each of its atoms is named, though another may be more stable. All four functionals put every checked deposition from a halide, a carbonyl or RuO4 too far uphill, by about half of its enthalpy's mean size, so a lack of growth, or etching, may be false even where they agree.", "doubt": "As the precursor lands, a ligand already lets go of much of its hold on the metal, so its binding includes that, and its first barriers aren't those of the whole molecule. Whether a search finds such a form is partly chance, and can make similar precursors' binding differ by over 2 eV. The precursor's carbon has no sink in the model's main runs, so any that stays shuts the face, and limits the growth by assumption. A lack of deposition by the precursor alone, or a window's upper end, is therefore no sign that it's stable. In the other limit, if its carbon can also become graphite with no barrier, which may be too easy, the precursor alone first goes on depositing at 525 °C in rev-vdW-DF2. Only bare C atoms and chains become graphite, so any other fragments can jam the face, and delay that by over 100 K.", "rev-vdW-DF2": {"outcomes": {"50 to 650 °C": "no growth of Mo, with solid C favoured"}, "°C": [100, 150, 200, 250, 300, 350, 400], "Mo in a cycle": [0, 0, 0, 0, 0, 0, 0], "Mo from the precursor alone, with no sink for its carbon": [0, 0, 0, 0, 0, 0, 0], "Mo from the precursor alone, if its residues can form solids, and its carbon graphite, with no barrier": [0, 0, 0, 0, 0, 0, 0], "C left in broken ligands by its first dose": [4.9, 4.8, 4.7, 4.7, 4.8, 4.8, 5.2], "at_400_°C_where_the_cycles_give_no_growth": {"left_on_each_nm2": {"C2*": 2.4, "MoCp(CO)2*": 1.5, "C*": 0.52, "O*": 0.18}, "most_limiting_step": "MoCp(CO)2* → MoCp(CO)* + CO*, in the dose and purge of CH3CH(CH3)OH. Its barrier on the bare face is 0.92 eV. Made ten times faster both ways, it raises the growth a few cycles later from 1.5e-06 to 1.2e-05, the most of 2 tried that pile up no residue. Over the last 20 of 200 more cycles the mean growth is 1.3e-05 with that haste, and 1.1e-06 without."}}, "r²SCAN+rVV10": {"outcomes": {"50 to 650 °C": "no growth of Mo, with solid C favoured"}, "°C": [100, 150, 200, 250, 300, 350, 400], "Mo in a cycle": [0, 0, 0, 0, 0, 0, 0], "Mo from the precursor alone, with no sink for its carbon": [0, 0, 0, 0, 0, 0, 0], "Mo from the precursor alone, if its residues can form solids, and its carbon graphite, with no barrier": [0, 0, 0, 0, 0, 0, 0], "C left in broken ligands by its first dose": [4.9, 4.8, 4.7, 4.7, 4.7, 4.8, 4.9], "at_400_°C_where_the_cycles_give_no_growth": {"left_on_each_nm2": {"C2*": 2.4, "MoCp(CO)2*": 1.6, "C*": 0.23, "O*": 0.058}, "most_limiting_step": "The face is still slowly filling with C and O, of which the doses remove less than they bring."}}, "optB88-vdW": {"outcomes": {"50 to 650 °C": "no growth of Mo, with solid C favoured"}, "°C": [100, 150, 200, 250, 300, 350, 400], "Mo in a cycle": [0, 0, 0, 0, 0, 0, 0], "Mo from the precursor alone, with no sink for its carbon": [0, 0, 0, 0, 0, 0, 0], "Mo from the precursor alone, if its residues can form solids, and its carbon graphite, with no barrier": [0, 0, 0, 0, 0, 0, 0], "C left in broken ligands by its first dose": [4.9, 4.7, 4.7, 4.7, 4.8, 4.9, 5.4], "at_400_°C_where_the_cycles_give_no_growth": {"left_on_each_nm2": {"C2*": 2.5, "MoCp(CO)2*": 1.4, "C*": 0.63, "O*": 0.27}, "most_limiting_step": "MoCp(CO)2* → MoCp(CO)* + CO*, in the dose and purge of CH3CH(CH3)OH. Its barrier on the bare face is 0.90 eV. Made ten times faster both ways, it raises the growth a few cycles later from 1.8e-07 to 1.5e-06, the most of 22 tried that pile up no residue. Over the last 20 of 200 more cycles the mean growth is 1.6e-06 with that haste, and 1.8e-07 without."}}, "RPBE": {"outcomes": {"50 to 650 °C": "no growth of Mo, with solid C favoured"}, "°C": [100, 150, 200, 250, 300, 350, 400], "Mo in a cycle": [0, 0, 0, 0, 0, 0, 0], "Mo from the precursor alone, with no sink for its carbon": [0, 0, 0, 0, 0, 0, 0], "Mo from the precursor alone, if its residues can form solids, and its carbon graphite, with no barrier": [0, 0, 0, 0, 0, 2.4, 21], "C left in broken ligands by its first dose": [4.5, 4.5, 4.5, 4.5, 4.6, 5.3, 8.5], "at_400_°C_where_the_cycles_give_no_growth": {"left_on_each_nm2": {"C2*": 6.0, "C*": 0.91, "O*": 0.35}, "most_limiting_step": "The face is still slowly filling with C, of which the doses remove less than they bring."}}, "rev-vdW-DF2, if every adsorbate crowds every other": {"50 to 100 °C": "no growth of Mo, with solid MoC favoured", "125 to 650 °C": "no growth of Mo, with solid C favoured"}}, "one_simulated_cycle": {"about": "Cycle 100 of rev-vdW-DF2's simulation at 400 °C, on each nm². Only the largest amounts are given.", "doses": [{"dose": "Mo(CH2CHCH2)Cp(CO)2", "gases_given_off_less_taken_up": {}, "left_after_its_purge": {"C2*": 2.4, "MoCp(CO)2*": 1.5, "C*": 0.52, "O*": 0.18}}, {"dose": "CH3CH(CH3)OH", "gases_given_off_less_taken_up": {}, "left_after_its_purge": {"C2*": 2.4, "MoCp(CO)2*": 1.5, "C*": 0.52, "O*": 0.18}}]}, "simulated_window_up_to_400_°C": {"rev-vdW-DF2": "none", "r²SCAN+rVV10": "none", "optB88-vdW": "none", "RPBE": "none", "agreement": "No functional has one.", "rev-vdW-DF2, if every adsorbate crowds every other": "none"}}